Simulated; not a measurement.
{"formula": "Rb2MnGeI6", "space_group": "P1", "property": "electric field gradients and quadrupole couplings", "method": {"name": "r²SCAN+U+rVV10 (U = 1.7 eV on Mn)", "program": "dft", "known_error": "In our tests on 74 crystals, none a known magnet or with a U, 83 quadrupole couplings lay typically 10% from the measured ones, but small ones can be far off, and in four salts with nearly degenerate d orbitals Fe's Mössbauer splittings were mostly 1.6 to 3 times too large."}, "notes": ["The gradients are for atoms at rest. Vzz is the tensor's principal value of largest size. A coupling is the size of eQVzz/h, for the isotope's tabulated quadrupole moment Q (Stone, IAEA, INDC(NDS)-0833, 2021). A site's number counts its element's sites in the structure's order.", "Spin–orbit coupling is left out, which can move the gradients at and beside I. In our tests it moved some heavy elements' by next to nothing, and Bi's in Bi₂Se₃ by over half.", "The gradients are those of the magnetic state, whose order, uneven filling of the orbitals or slight distortion can give a site a gradient or an asymmetry that the structure's symmetry forbids. Where it makes a site's atoms differ, the largest is given. An NQR line leaves out the hyperfine field of that order, which would split it.", "The remaining notes are on the crystal's structure and ground state.", "In our tests on five chlorides and bromides, the gap in r²SCAN with a U was up to 1.5 eV too narrow.", "With spin–orbit coupling a gap in r²SCAN+U+rVV10 is usually too narrow, so it needn't be nearer the real one than the gap without.", "r²SCAN+U+rVV10 can choose the wrong magnetic order, or give one to a crystal that really has none."], "caution": "Some of these results are doubtful; see the notes after them.", "structure": {"cell": {"a": 7.909, "b": 8.165, "c": 8.427, "alpha": 60.93, "beta": 78.71, "gamma": 62.92}, "sites": [["Rb", "1a", 0, 0, 0], ["Rb", "1a", 0.3685, 0.157, 0.3443], ["Mn", "1a", 0.579, 0.7472, 0.0007], ["Ge", "1a", 0.1186, 0.6012, 0.6375], ["I", "1a", 0.3997, 0.7311, 0.7742], ["I", "1a", 0.422, 0.5991, 0.3289], ["I", "1a", 0.5072, 0.1385, 0.9061], ["I", "1a", 0.8765, 0.0073, 0.4559], ["I", "1a", 0.9608, 0.515, 0.0059], ["I", "1a", 0.9431, 0.4416, 0.5442]], "relaxed_in": "r²SCAN+U+rVV10 (U = 1.7 eV on Mn)", "starting_structure": "a calculated one from the Alexandria database"}, "values": {"sites": {"Rb1": {"Vzz_1e21_V_per_m2": 2.18, "asymmetry": 0.2, "isotope": "87Rb", "quadrupole_coupling_size_MHz": 7.04, "highest_NQR_line_MHz": 3.54}, "Rb2": {"Vzz_1e21_V_per_m2": 1.41, "asymmetry": 0.93, "isotope": "87Rb", "quadrupole_coupling_size_MHz": 4.54, "highest_NQR_line_MHz": 2.58}, "Mn": {"Vzz_1e21_V_per_m2": -1.44, "asymmetry": 0.29, "isotope": "55Mn", "quadrupole_coupling_size_MHz": 11.5, "highest_NQR_line_MHz": 3.39}, "Ge": {"Vzz_1e21_V_per_m2": 9.04, "asymmetry": 0.42, "isotope": "73Ge", "quadrupole_coupling_size_MHz": 42.8, "highest_NQR_line_MHz": 7.03}, "I1": {"Vzz_1e21_V_per_m2": 25.6, "asymmetry": 0.08, "Vzz_axis": "towards a neighbouring Mn", "isotope": "127I", "quadrupole_coupling_size_MHz": 426, "highest_NQR_line_MHz": 128}, "I2": {"Vzz_1e21_V_per_m2": 31.1, "asymmetry": 0.21, "Vzz_axis": "towards a neighbouring Mn", "isotope": "127I", "quadrupole_coupling_size_MHz": 517, "highest_NQR_line_MHz": 154}, "I3": {"Vzz_1e21_V_per_m2": 19.1, "asymmetry": 0.55, "Vzz_axis": "towards a neighbouring Mn", "isotope": "127I", "quadrupole_coupling_size_MHz": 318, "highest_NQR_line_MHz": 90.7}, "I4": {"Vzz_1e21_V_per_m2": 42.9, "asymmetry": 0.06, "Vzz_axis": "towards a neighbouring Ge", "isotope": "127I", "quadrupole_coupling_size_MHz": 714, "highest_NQR_line_MHz": 214}, "I5": {"Vzz_1e21_V_per_m2": 23.0, "asymmetry": 0.9, "Vzz_axis": "at 41° to its shortest bond (to Mn)", "isotope": "127I", "quadrupole_coupling_size_MHz": 382, "highest_NQR_line_MHz": 103}, "I6": {"Vzz_1e21_V_per_m2": 43.6, "asymmetry": 0.12, "Vzz_axis": "towards a neighbouring Ge", "isotope": "127I", "quadrupole_coupling_size_MHz": 726, "highest_NQR_line_MHz": 217}}}, "ground_state": {"method": "r²SCAN+U+rVV10", "program": "dft", "energy_above_hull_meV_per_atom": 40, "magnetic_order": "antiferromagnetic"}, "notes_on_the_results": {"notes": ["By Löwdin's projections, I2's p orbital along the axis of Vzz holds 1.69 electrons, and the two across it 1.92 each on average; I4's p orbital along the axis of Vzz holds 1.53 electrons, and the two across it 1.92 each on average; I6's p orbital along the axis of Vzz holds 1.52 electrons, and the two across it 1.91 each on average. These counts move charge from anions to cations, so they compare only between sites with like neighbours, and to about 0.03 electron. In our tests such counts followed large changes of a gradient, but not always those of about 10%.", "Where the asymmetry is near 1, Vzz's sign and axis say little.", "The remaining notes are on the crystal's structure and ground state.", "The spins lie 7.9 Å or more apart and hardly couple, so they would be paramagnetic at all but the lowest temperatures.", "The ground state's band edges weren't searched for again with spin–orbit coupling, so its gap with that may be too wide."]}, "run_times": {"this_property": ["r²SCAN+U+rVV10 single point with electric field gradients (20 atoms, 60 k-points, spin-polarised): 3.1 min on 16 vCPUs (Intel Xeon).", "r²SCAN+U+rVV10 single point (20 atoms, 60 k-points, spin-polarised): 4.0 min on 16 vCPUs (Intel Xeon).", "Together these used 1.9 vCPU-hours."]}}